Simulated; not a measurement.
{"material": "amorphous Nb₄₄Ti₃₈W₁₁Si₇ oxide", "nominal_atomic_percent": {"Nb": 13.21, "O": 69.97, "Si": 2.1, "Ti": 11.41, "W": 3.3}, "how_its_cells_were_made": "The learned potential PET-MAD-S 1.6 cooled 6 melts of about 100 atoms (starting temperature 3300 to 3800 K) at 72 to 84 K/ps, with its pressure corrected to DFT's, to 45% of their starting temperature, and then to 300 K in a few ps. VASP, in r²SCAN+rVV10 without spin, then relaxed each glass's atoms and volume at 0 K. Springs kept the hot anions from pairing. So fast a quench leaves more disorder than a real glass has, and the composition may really crystallise or unmix.", "cell": "Number 3 of 6. One cell's values scatter about the glass's.", "atoms_in_the_cell": {"Nb": 14, "O": 70, "Si": 2, "Ti": 11, "W": 3}, "structure": {"method": "A learned potential's quench, last relaxed in r²SCAN+rVV10 by our DFT code.", "cubic_cell_side_angstrom": 11.171, "positions_angstrom": {"Nb": [[5.24, 10.06, 6.6], [8.94, 9.18, 6.89], [6.24, 3.27, 8.87], [3.76, 10.65, 3.24], [4.11, 8.84, 9.36], [0.48, 2.78, 7.97], [1.55, 6.78, 9.73], [7.61, 1.03, 6.03], [5.83, 6.22, 10.92], [8.57, 7.66, 1.98], [4.09, 7.4, 5.29], [4.03, 5.45, 2.69], [10.8, 4.61, 10.98], [7.24, 6.53, 5.25]], "O": [[4.16, 5.95, 0.94], [10.28, 3.51, 6.91], [7.01, 7.13, 1.25], [2.36, 1.92, 8.04], [3.71, 2.91, 5.95], [5.99, 4.36, 7.2], [5.45, 4.85, 9.67], [7.52, 7.49, 3.81], [4.86, 3.72, 2.83], [3.44, 0.58, 1.76], [0.4, 4.95, 1.42], [9.27, 9.24, 4.84], [1.55, 5.08, 10.32], [0.98, 1.81, 5.98], [3.34, 6.94, 9.27], [9.83, 3.01, 0.9], [9.01, 5.23, 0.15], [8.76, 2.3, 5.2], [2.36, 5.04, 3.14], [5.61, 9.42, 8.43], [4.97, 2.07, 9.39], [10.97, 9.32, 6.84], [11.08, 0.94, 8.13], [9.16, 8.73, 8.71], [11.14, 11.03, 4.49], [3.11, 0.64, 4.52], [2.44, 9.49, 2.8], [3.42, 5.67, 5.97], [3.62, 10.53, 10.02], [4.08, 0.24, 7.38], [11.0, 3.23, 9.65], [4.34, 9.47, 4.95], [5.43, 9.88, 2.38], [10.55, 9.23, 2.44], [10.61, 6.27, 9.74], [7.33, 6.73, 9.79], [0.25, 5.34, 5.04], [8.35, 7.43, 6.55], [5.49, 5.67, 4.62], [9.71, 6.38, 2.73], [5.77, 7.75, 6.11], [5.06, 8.08, 10.74], [2.36, 1.7, 10.53], [3.61, 8.67, 7.22], [7.56, 3.12, 10.15], [7.47, 3.0, 2.4], [10.47, 3.43, 3.46], [1.06, 10.47, 0.77], [1.54, 4.38, 7.44], [5.83, 0.43, 5.59], [4.02, 7.28, 3.46], [8.39, 5.05, 5.13], [6.51, 4.78, 0.82], [0.9, 2.06, 1.88], [6.26, 3.0, 4.86], [1.84, 10.6, 6.58], [1.81, 8.99, 8.9], [7.26, 10.1, 6.72], [7.16, 1.97, 7.55], [7.95, 0.12, 3.98], [2.05, 7.78, 5.56], [9.3, 0.08, 6.52], [8.16, 9.6, 2.27], [7.13, 0.48, 0.81], [5.71, 1.19, 3.05], [1.03, 7.31, 2.83], [9.38, 8.07, 0.29], [9.82, 0.89, 2.49], [1.4, 7.79, 0.15], [1.03, 6.98, 7.67]], "Si": [[10.52, 2.34, 2.24], [6.11, 2.78, 3.25]], "Ti": [[9.05, 7.31, 9.89], [1.54, 5.72, 6.31], [2.84, 1.36, 6.2], [3.44, 1.05, 9.26], [0.33, 5.75, 3.1], [9.74, 3.8, 5.16], [5.03, 4.11, 5.74], [7.96, 3.74, 0.71], [1.09, 8.83, 1.65], [1.87, 0.89, 0.9], [0.05, 0.24, 6.47]], "W": [[1.63, 8.83, 7.1], [6.86, 10.99, 2.35], [9.76, 10.45, 3.56]]}}, "density": {"method": "The volume that VASP's r²SCAN+rVV10 gave after the learned potential's quench.", "known_error": "It was 4% from the measured density (root mean square) in 45 oxide glasses and dense films.", "g_per_cm3": 4.23}, "thermal_conductivity": {"method": "Calculated by the harmonic theory of Allen and Feldman, in r²SCAN+rVV10 without spin, by our plane-wave PAW DFT code. That relaxed the cell's atoms again at its volume, to 0.003 eV/Å, and found its force constants by perturbation theory, at 500 eV and Γ. They were interpolated to 4×4×4 wavevectors, with the long-ranged forces of the Born charges. A mode's diffusivity sums its couplings to the others by the heat flux, and we gave that sum's delta function a Gaussian's standard deviation of 1.2 meV, which is four spacings of the lower half of the modes. The modes have Bose–Einstein statistics, and the structure is frozen at every temperature. Anharmonicity, the long free paths of sound waves, any electrons' heat and a film's interfaces are left out.", "known_error": "It usually reads low, and it failed its check on films. For about 55 bulk oxide glasses at room temperature, it gave a median 0.8 of the measured value, and 0.65 to 1.1 for eight in ten. About a quarter of those were measured as diffusivities, which we multiplied by our own heat capacities. For 19 oxide and nitride films the median was 0.8 too, but that range was 0.5 to 1.6, and it predicted the changes between one laboratory's films no better than assuming none. In–Zn and In–Ga–Zn oxides read 0.45 to 0.75, and no oxide of Hf or Zr could be checked. Other temperatures are nearly unchecked, and the cold values can be much lower still, as Si₃N₄'s was at 100 K.", "cautions": ["Some of these results are doubtful; see the notes after them."], "at_300_k_w_per_m_k": 0.788, "along_x_y_and_z_at_300_k_w_per_m_k": [0.8, 0.796, 0.768], "by_temperature_w_per_m_k": {"100 K": 0.41, "150 K": 0.555, "200 K": 0.658, "250 K": 0.732, "300 K": 0.788, "400 K": 0.862, "500 K": 0.906, "600 K": 0.933}, "notes_on_the_results": {"cautions": ["In this cell, some interpolated modes away from Γ are imaginary, and are left out."]}}, "dielectric_response": {"method": "Perturbation theory in r²SCAN+rVV10 by our DFT code, on a shifted 2×2×2 mesh, with the ions' part from the harmonic modes at Γ. One soft mode can dominate that part in a cell.", "known_error": "These weren't themselves checked against measurements. In 356 oxide cells both constants were a median 2% above those of a method in VASP, whose static constant erred by about 25% against measured oxides. That one was 1.6 to 1.8 times too high for five of nine films with much La or Zr, and only 0.4 to 0.6 of the four highest measured constants, those of Nb₂O₅, SrTa₂O₆, LaLuO₃ and a bismuth borate.", "electronic_dielectric_constant": 4.49, "static_dielectric_constant": 20.6, "mean_born_charges_e": {"Nb": 6.31, "O": -2.47, "Si": 4.28, "Ti": 5.25, "W": 6.11}}, "run_times": ["r²SCAN+rVV10 relaxation, perturbation theory with a field and Allen–Feldman sums in our DFT code (100 atoms): 539 s on 16 vCPUs (AMD EPYC)."]}